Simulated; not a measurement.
{"formula": "MoCr2MnAl2", "space_group": "P4mm", "property": "plasma frequency and Fermi velocity", "method": {"name": "r²SCAN", "program": "The DFT code and BoltzTraP2 26.3.1", "known_error": "In our tests on 28 metals, its plasma frequencies missed the measured ones by 13% in the median and were mostly too high, most of all in the magnets Fe and FeSn, at 1.7 and 2.6 times the measured."}, "notes": ["BoltzTraP2 interpolated the bands from 234 irreducible k-points. The sums over the Fermi surface are at 300 K, without spin–orbit coupling. The plasma frequency is Drude's, unscreened. All electrons are taken to have one mean free path λ, which isn't calculated. Correlations that make electrons heavier are left out.", "These are the figures of the magnetic order that is given, and can change much with that order.", "The remaining notes are on the crystal's structure and ground state.", "r²SCAN puts the magnetic metals Cr, Fe and Co too low in energy beside many of their compounds, so one that has been made can seem unstable, most of all where that element is among its competing phases.", "r²SCAN can give a metal moments that are too large, or that the real one lacks, and can choose the wrong order.", "r²SCAN's large moments on Cr made several metals' volumes over 5% too large in our tests."], "structure": {"cell": {"a": 3.082, "c": 8.826}, "sites": [["Mo", "1a", 0, 0, 0], ["Cr", "1a", 0, 0, 0.3576], ["Cr", "1b", 0.5, 0.5, 0.5041], ["Mn", "1b", 0.5, 0.5, 0.8421], ["Al", "1a", 0, 0, 0.6786], ["Al", "1b", 0.5, 0.5, 0.1768]], "relaxed_in": "r²SCAN", "starting_structure": "a calculated one, made by putting other elements into a structure from the Materials Project or the Crystallography Open Database and relaxing it with the learned potential PET-OMat"}, "values": {"plasma_frequency_eV": 2.43, "rms_fermi_velocity_1e5_m_per_s": 2.62, "resistivity_times_mean_free_path_1e-16_ohm_m2": 23.6, "lowest_plasma_frequency_eV": 1.36, "highest_plasma_frequency_eV": 2.82, "resistivity_times_mean_free_path_along_best_axis_1e-16_ohm_m2": 17.8, "resistivity_times_mean_free_path_along_worst_axis_1e-16_ohm_m2": 66.7, "spin_polarisation_of_current_percent": 52}, "ground_state": {"method": "r²SCAN", "program": "dft", "energy_above_hull_meV_per_atom": 104, "magnetic_order": "ferrimagnetic"}, "notes_on_the_results": {"notes": ["The plasma frequency is 2.82 eV in the ab plane and 1.36 along c, with a root mean square of 2.43.", "The resistivity times λ is 17.8 × 10⁻¹⁶ Ω m² in the ab plane and 66.7 along c, with a harmonic mean of 23.6.", "The mean plasma frequency is 2.12 eV for the majority spin and 1.19 eV for the minority spin, which add in squares. In these sums the two spins have 0.38 and 0.08 states per eV and atom, with root-mean-square velocities of 2.51 and 3.11 × 10⁵ m/s. With one relaxation time, the current's spin polarisation is 52%, in favour of the majority spin."]}, "run_times": {"this_property": ["r²SCAN single point with band energies (6 atoms, 1,014 k-points, bands at 98 k-points, spin-polarised): 31 s on 4 vCPUs (AMD EPYC).", "r²SCAN single point with band energies, 2 runs (6 atoms, 1,014 k-points, spin-polarised): 15 s (bands at 234 k-points) and 15 s (bands at 320 k-points) on 16 vCPUs (AMD EPYC).", "BoltzTraP2, band interpolation and Boltzmann transport, 2 runs (6 atoms, 9 bands): 4 s (98 irreducible k-points) and 4 s (234 irreducible k-points) on 4 vCPUs (AMD EPYC).", "Together these used 11 vCPU-minutes."]}}